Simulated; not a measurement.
{"formula": "LaScS2", "space_group": "R-3m", "property": "plasma frequency and Fermi velocity", "method": {"name": "r²SCAN", "program": "The DFT code and BoltzTraP2 26.3.1", "known_error": "In our tests on 28 metals, its plasma frequencies missed the measured ones by 13% in the median and were mostly too high, most of all in the magnets Fe and FeSn, at 1.7 and 2.6 times the measured."}, "notes": ["BoltzTraP2 interpolated the bands from 663 irreducible k-points. The sums over the Fermi surface are at 300 K, without spin–orbit coupling. The plasma frequency is Drude's, unscreened. All electrons are taken to have one mean free path λ, which isn't calculated. Correlations that make electrons heavier are left out."], "structure": {"cell": {"a": 3.855, "c": 19.88}, "sites": [["La", "3a", 0, 0, 0], ["Sc", "3b", 0, 0, 0.5], ["S", "6c", 0, 0, 0.2376]], "relaxed_in": "r²SCAN", "starting_structure": "a calculated one from the Alexandria database"}, "values": {"plasma_frequency_eV": 5.16, "rms_fermi_velocity_1e5_m_per_s": 7.0, "resistivity_times_mean_free_path_1e-16_ohm_m2": 13.6, "lowest_plasma_frequency_eV": 5.03, "highest_plasma_frequency_eV": 5.42, "resistivity_times_mean_free_path_along_best_axis_1e-16_ohm_m2": 12.4, "resistivity_times_mean_free_path_along_worst_axis_1e-16_ohm_m2": 14.2}, "ground_state": {"method": "r²SCAN", "program": "dft", "energy_above_hull_meV_per_atom": 43, "magnetic_order": "none"}, "notes_on_the_results": {"notes": ["The plasma frequency is 5.03 eV in the ab plane and 5.42 along c, with a root mean square of 5.16. On their own k-mesh, these sums have 0.44 states per eV and atom at the Fermi level.", "The resistivity times λ is 14.2 × 10⁻¹⁶ Ω m² in the ab plane and 12.4 along c, with a harmonic mean of 13.6."]}, "run_times": {"this_property": ["r²SCAN single point with band energies, 4 runs (4 atoms, 500 k-points): from 10 s (bands at 98 k-points) to 14 s (bands at 320 k-points) on 4 vCPUs (AMD EPYC), summing to 46 s.", "r²SCAN single point with band energies (4 atoms, 500 k-points, bands at 663 k-points): 7 s on 16 vCPUs (AMD EPYC).", "BoltzTraP2, band interpolation and Boltzmann transport, 3 runs (4 atoms, 4 bands): from 10 s (290 irreducible k-points) to 11 s (663 irreducible k-points) on 4 vCPUs (Intel Xeon), summing to 32 s.", "Together these used 7.1 vCPU-minutes."]}}